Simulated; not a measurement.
{"formula": "Ca2Pd3Au9", "space_group": "C222", "property": "electric field gradients and quadrupole couplings", "method": {"name": "r²SCAN", "program": "our DFT code", "known_error": "These runs use's own PAW data, which differ from the ground state's."}, "notes": ["The gradients are for atoms at rest. Vzz is the tensor's principal value of largest size. A coupling is the size of eQVzz/h, for the isotope's tabulated quadrupole moment Q (Stone, IAEA, INDC(NDS)-0833, 2021). A site's number counts its element's sites in the structure's order.", "Spin–orbit coupling is left out, which can move the gradients at and beside Au. In our tests it moved some heavy elements' by next to nothing, and Bi's in Bi₂Se₃ by over half."], "caution": "Some of these results are doubtful; see the notes after them.", "structure": {"cell": {"a": 5.415, "b": 9.856, "c": 9.849}, "sites": [["Ca", "4k", 0.25, 0.25, 0.7484], ["Pd", "2a", 0, 0, 0], ["Pd", "2b", 0, 0.5, 0], ["Pd", "2c", 0.5, 0, 0.5], ["Au", "2d", 0, 0, 0.5], ["Au", "4k", 0.25, 0.25, 0.047], ["Au", "4k", 0.25, 0.25, 0.4458], ["Au", "8l", 0.2476, 0.4496, 0.2464]], "relaxed_in": "r²SCAN", "starting_structure": "a guess, made by putting other elements into another crystal's structure, and relaxing or resizing it with learned potentials"}, "values": {"sites": {"Ca": {"Vzz_1e21_V_per_m2": 1.16, "asymmetry": 0.02, "isotope": "43Ca", "quadrupole_coupling_size_MHz": 1.15, "highest_NQR_line_MHz": 0.246}, "Pd1": {"Vzz_1e21_V_per_m2": -3.56, "asymmetry": 0.08, "isotope": "105Pd", "quadrupole_coupling_size_MHz": 56.8, "highest_NQR_line_MHz": 17.0}, "Pd2": {"Vzz_1e21_V_per_m2": -2.88, "asymmetry": 0.34, "isotope": "105Pd", "quadrupole_coupling_size_MHz": 46.0, "highest_NQR_line_MHz": 13.5}, "Pd3": {"Vzz_1e21_V_per_m2": -3.53, "asymmetry": 0.05, "isotope": "105Pd", "quadrupole_coupling_size_MHz": 56.4, "highest_NQR_line_MHz": 16.9}, "Au1": {"Vzz_1e21_V_per_m2": -11.3, "asymmetry": 0.07, "Vzz_axis": "along a (towards a neighbouring Pd)", "isotope": "197Au", "quadrupole_coupling_size_MHz": 149, "highest_NQR_line_MHz": 74.6}, "Au2": {"Vzz_1e21_V_per_m2": 21.8, "asymmetry": 0.64, "Vzz_axis": "along c (towards a neighbouring Ca)", "isotope": "197Au", "quadrupole_coupling_size_MHz": 289, "highest_NQR_line_MHz": 154}, "Au3": {"Vzz_1e21_V_per_m2": -20.2, "asymmetry": 0.97, "Vzz_axis": "at 45° to its shortest bond (to Au)", "isotope": "197Au", "quadrupole_coupling_size_MHz": 268, "highest_NQR_line_MHz": 153}, "Au4": {"Vzz_1e21_V_per_m2": 20.6, "asymmetry": 0.81, "Vzz_axis": "along b (towards a neighbouring Ca)", "isotope": "197Au", "quadrupole_coupling_size_MHz": 273, "highest_NQR_line_MHz": 150}}}, "ground_state": {"method": "r²SCAN", "program": "our DFT code", "energy_above_hull_meV_per_atom": 0, "magnetic_order": "none"}, "notes_on_the_results": {"notes": ["By Löwdin's projections in our DFT code, Au2's d orbitals hold 9.74 electrons, and dxy + dx²−y² − (dxz + dyz)/2 − dz² is −0.01, with z along the axis of Vzz; Au3's d orbitals hold 9.75 electrons, and dxy + dx²−y² − (dxz + dyz)/2 − dz² is +0.02, with z along the axis of Vzz; Au4's d orbitals hold 9.75 electrons, and dxy + dx²−y² − (dxz + dyz)/2 − dz² is 0.00, with z along the axis of Vzz. These counts move charge from anions to cations, so they compare only between sites with like neighbours, and to about 0.03 electron. A positive imbalance makes Vzz more positive, but uneven p orbitals, which aren't counted, often outweigh it.", "The gradient at Pd1, Pd2 and Pd3 is what is left of large parts that cancel. In our repeats of gradients over 0.3 × 10²¹ V/m² that passed our other checks, our DFT code's and VASP's sizes differed by over a quarter at 3 of 36 sites of Pd.", "The gradient at Au1, Au2, Au3 and Au4 is less sure than the known error says. Those of linear gold(I) were 11 to 38% too small, and those of square-planar gold(III) up to 1.9 mm/s off, most of all where the measured one is near zero.", "At Ca, Pd1, Pd2 and Pd3, a coarser mesh of k-points may change the gradient by up to a quarter, or by 0.04 × 10²¹ V/m² where it is small.", "Where the asymmetry is near 1, Vzz's sign and axis say little."]}, "run_times": {"this_property": ["Our DFT code, r²SCAN single point with electric field gradients (14 atoms, 800 k-points): 3.3 min on 4 vCPUs (Intel Xeon).", "Our DFT code, r²SCAN single point with electric field gradients on a coarser k-mesh as a check (14 atoms, 405 k-points): 4.1 min on 4 vCPUs (Intel Xeon).", "Our DFT code, r²SCAN single point (14 atoms, 405 k-points): 31 s on 16 vCPUs (AMD EPYC).", "Together these used 38 vCPU-minutes."]}}